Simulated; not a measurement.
{"formula": "KSbTe2S6", "space_group": "R3", "property": "effective masses", "method": {"name": "r²SCAN+rVV10 without spin–orbit coupling or phonons, as the bare bands' conductivity masses, averaged over each edge's carriers at 300 K", "program": "The DFT code and BoltzTraP2 26.3.1", "known_error": "In our tests against HSE06 with spin–orbit coupling, r²SCAN's mean masses were 8% off for the electrons of 12 semiconductors and 13% off for the holes of nine, which were mostly too light."}, "notes": ["A carrier's mass is the harmonic mean over directions.", "The distance to the next band is the least at one k-point, among the states within 0.1 eV of the edge.", "A density-of-states mass gives the effective density of states at 300 K, and can lie under the conductivity mass where a band isn't parabolic.", "Spin–orbit coupling on its heavy atoms can change the masses markedly.", "Coordinates of k are in the reciprocal axes of the conventional cell.", "The remaining notes are on the crystal's structure and ground state.", "The gap in r²SCAN+rVV10 is typically 20 to 30% too narrow, by our tests.", "With spin–orbit coupling a gap in r²SCAN+rVV10 is usually too narrow, so it needn't be nearer the real one than the gap without."], "values": {"electron_mass_mₑ": 0.52, "electron_masses_by_direction_mₑ": {"in the ab plane": 0.54, "along c": 0.47}, "electron_density_of_states_mass_mₑ": 1.6, "effective_density_of_conduction_states_at_300_K_per_cm3": 5e+19, "conduction_bottom_at": "near k = (0, 0.14, 0.5)", "distance_to_the_next_conduction_band_eV": 0.07, "hole_mass_mₑ": 1.3, "hole_masses_by_direction_mₑ": {"in the ab plane": 1.1, "along c": 2.0}, "hole_density_of_states_mass_mₑ": 1.1, "effective_density_of_valence_states_at_300_K_per_cm3": 2.8e+19, "valence_top_at": "Γ", "distance_to_the_next_valence_band_eV": 0.28}, "structure": {"cell": {"a": 6.855, "c": 21.112}, "sites": [["K", "3a", 0, 0, 0], ["Sb", "3a", 0, 0, 0.4704], ["Te", "3a", 0, 0, 0.26], ["Te", "3a", 0, 0, 0.7893], ["S", "9b", 0.0043, 0.4313, 0.0604], ["S", "9b", 0.0287, 0.691, 0.8835]], "relaxed_in": "r²SCAN+rVV10", "starting_structure": "a calculated one from the Alexandria database"}, "ground_state": {"method": "r²SCAN+rVV10", "program": "dft", "energy_above_hull_meV_per_atom": 59, "magnetic_order": "none"}, "run_times": {"this_property": ["r²SCAN+rVV10 single point with band energies, 2 runs (10 atoms, 50 k-points): 12 s (bands at 1 k-point) and 18 s (bands at 36 k-points) on 4 vCPUs (Intel Xeon).", "r²SCAN+rVV10 single point with band energies, 5 runs (10 atoms, 50 k-points): from 14 s (bands at 261 k-points) to 31 s (bands at 320 k-points) on 16 vCPUs (Intel Xeon), summing to 1.8 min.", "BoltzTraP2, band interpolation and Boltzmann transport (10 atoms, 5 bands, 784 irreducible k-points): 21 s on 4 vCPUs (AMD EPYC).", "Together these used 32 vCPU-minutes."]}}